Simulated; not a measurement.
{"case": "In in place of Ge or Si at the interface of Si₀.₇₅Ge₀.₂₅ on Si(110)", "method": "The results below are calculated by density functional theory, and not measured. Each follows the name of its functional. The learned potential PET-MAD relaxed 198 starting structures. From its lowest and displacements of the best, r²SCAN in our DFT code (PAW, 500 eV, Gaussian smearing of 0.1 eV) relaxed 28 to 0.02 eV/Å on a shifted 3×3 k-mesh, and gave the listed sites' values on 7×7. The cell keeps the clean superlattice's size. HSE06, also in our DFT code, ran on the whole cell at r²SCAN's structures. Its value is its difference from r²SCAN on 3×3, added to r²SCAN's. Taking that on 2×2 instead moves the energies and shifts that are given by up to 0.01 eV. Band edges are the bulk crystal's in the same functional, placed in the cell by the potential at its atoms. For the lower density, only each region's lowest site, and any undistorted rival of a distorted one, were relaxed again by r²SCAN in a wider cell, with spin where they had it and values on 3×4. The meshes leave a change of under about 0.03 eV between the densities unresolved. A site has spin only where a moment is given. Nothing has spin–orbit coupling.", "check_against_measurements": "Eight partition energies, of B, P and As between Si or Ge and SiGe and of Be and Zn at junctions on GaAs and InP, were compared with values worked out from measured concentrations, after scaling to the measured alloy where that differed. r²SCAN had the preferred side right in all eight and missed them by 0.05 eV (root mean square), and HSE06 by 0.07 eV, against 0.12 eV for guessing no preference. Arsenic was tested only against Ge, and the values on Si are means over two ordered alloys, of which that with 25% Ge gave P no preference. No measurement tested the segregation energies to the interface itself, the shifts, the offsets, any interstitial, any other dopant or host, or any other sort of junction.", "numerical_checks": "In 13 cases at such junctions, r²SCAN single points in VASP came within 0.02 eV of our DFT code's for one segregation energy each and any shift, and a finer k-mesh moved those by up to 0.02 eV. A longer search found no lower site for that energy. In eight more, with Li, Na, Cu, Br, Tl, Pb, Sc and Cd, r²SCAN in VASP came within 0.03 eV.", "limits": "This is one ordered interface at 0 K, with one dopant atom in each cell. It has no steps, dislocations, vacancies, clusters or second phases, which can dominate a real sample, and nothing tests whether so much of the dopant would dissolve.", "interface": "Calculated figures here are r²SCAN's, unless another method is named. The cell is a coherent (110) superlattice of 27 Å of Si and 27 Å of Si₀.₇₅Ge₀.₂₅, in the diamond structure, at r²SCAN's lattice constant of Si (a = 5.444 Å). The Si₀.₇₅Ge₀.₂₅ is compressed by 0.9% in the plane. The Si₀.₇₅Ge₀.₂₅ is an ordered stand-in for the random alloy, in which every atom has one Ge and three Si neighbours. The atoms and the period were relaxed in r²SCAN from the ideal lattice's sites. No intermixed or stepped interface was tried, and there are no dislocations.", "definitions": "The segregation energy is that of the cell with In on the lowest site found at the interface, less that with it on the lowest found in one side's interior, both in place of Ge or Si. It is negative where the dopant prefers the interface, which reaches from about 5.0 Å under the boundary to 3.9 Å over it. The boundary is the height at which Si, below, meets Si₀.₇₅Ge₀.₂₅. The energies in sites count from that lowest site at the interface. Every cell is neutral and has one dopant, so in an interior too the dopants form a sheet. Its carriers can pass to the other side, 1 to 2 nm away, so that reference isn't a bulk crystal's at a set Fermi level. The shift is the rise that the dopant gives to the bands of Si₀.₇₅Ge₀.₂₅ against those of Si, from the electrostatic potential at each side's deep atoms, followed along its slope to the boundary. Only one of the cell's two interfaces is doped. An offset is the edge of Si₀.₇₅Ge₀.₂₅ less that of Si. In was also tried as an interstitial, with DFT only where the potential put that near the lowest. Sites that replace different atoms are compared at the chemical potentials that the crystals Si and Si₃Ge set.", "warnings": ["The alloy is one ordered arrangement. In r²SCAN two such alloys on Si departed from a steady trend with Ge by about 0.1 eV in the conduction offset and 0.06 eV in donors' energies, so smaller values needn't have a random alloy's sign."], "dopant_density_in_1e14_per_cm2": 1.19, "segregation_energy_eV": {"from the interior of Si": {"r2SCAN": -0.11, "HSE06": -0.13}, "from the interior of Si₀.₇₅Ge₀.₂₅": {"r2SCAN": 0.02, "HSE06": 0.02}}, "band_offset_shift_eV": {"r2SCAN": null, "HSE06": null}, "lowest_site_at_the_interface": {"relaxed_in": "r2SCAN", "place": "the second atomic layer of Si₀.₇₅Ge₀.₂₅", "sort": "in place of Si", "height_over_the_boundary_A": 2.9, "neighbours": "3 Si at 2.52 to 2.54 Å and 1 Ge at 2.55 Å", "replaces_atom": 121}, "partition_energy_eV": {"inside Si₀.₇₅Ge₀.₂₅ less inside Si": {"r2SCAN": -0.12, "HSE06": -0.15}}, "band_offsets_eV": {"r2SCAN": {"clean": {"valence": 0.18, "conduction": -0.09}}, "HSE06": {"clean": {"valence": 0.2, "conduction": -0.09}}}, "at_a_lower_density_in_r2SCAN": {"dopant_density_in_1e14_per_cm2": 0.6, "segregation_energy_eV": {"from the interior of Si": -0.11, "from the interior of Si₀.₇₅Ge₀.₂₅": 0.01}, "band_offset_shift_eV": null, "neighbours_at_the_interface": "3 Si at 2.51 to 2.52 Å and 1 Ge at 2.55 Å"}, "sites": [{"relaxed_in": "r2SCAN", "place": "the interior of Si", "sort": "in place of Si", "height_over_the_boundary_A": -14.4, "neighbours": "4 Si at 2.52 to 2.55 Å", "replaces_atom": 49, "counts_as_the_interface": false, "energy_eV": {"r2SCAN": 0.11, "HSE06": 0.13}}, {"relaxed_in": "r2SCAN", "place": "the fifth atomic layer of Si", "sort": "in place of Si", "height_over_the_boundary_A": -8.7, "neighbours": "4 Si at 2.52 to 2.54 Å", "replaces_atom": 73, "counts_as_the_interface": false, "energy_eV": {"r2SCAN": 0.11}}, {"relaxed_in": "r2SCAN", "place": "the third atomic layer of Si", "sort": "in place of Si", "height_over_the_boundary_A": -4.8, "neighbours": "4 Si at 2.53 to 2.54 Å", "replaces_atom": 91, "counts_as_the_interface": true, "energy_eV": {"r2SCAN": 0.09}, "band_offset_shift_eV": {"r2SCAN": null}}, {"relaxed_in": "r2SCAN", "place": "the first atomic layer of Si", "sort": "in place of Si", "height_over_the_boundary_A": -1.0, "neighbours": "3 Si at 2.52 to 2.54 Å and 1 Ge at 2.55 Å", "replaces_atom": 105, "counts_as_the_interface": true, "energy_eV": {"r2SCAN": 0.03}, "band_offset_shift_eV": {"r2SCAN": null}}, {"relaxed_in": "r2SCAN", "place": "the first atomic layer of Si₀.₇₅Ge₀.₂₅", "sort": "in place of Si", "height_over_the_boundary_A": 1.0, "neighbours": "3 Si at 2.52 to 2.54 Å and 1 Ge at 2.58 Å", "replaces_atom": 115, "counts_as_the_interface": true, "energy_eV": {"r2SCAN": 0.01, "HSE06": 0.01}, "band_offset_shift_eV": {"r2SCAN": null, "HSE06": null}}, {"relaxed_in": "r2SCAN", "place": "the second atomic layer of Si₀.₇₅Ge₀.₂₅", "sort": "in place of Si", "height_over_the_boundary_A": 2.9, "neighbours": "3 Si at 2.52 to 2.54 Å and 1 Ge at 2.55 Å", "replaces_atom": 121, "counts_as_the_interface": true, "energy_eV": {"r2SCAN": 0.0, "HSE06": 0.0}, "band_offset_shift_eV": {"r2SCAN": null, "HSE06": null}}, {"relaxed_in": "r2SCAN", "place": "the second atomic layer of Si₀.₇₅Ge₀.₂₅", "sort": "in place of Si", "height_over_the_boundary_A": 2.9, "neighbours": "3 Si at 2.51 to 2.53 Å and 1 Ge at 2.57 Å", "replaces_atom": 123, "counts_as_the_interface": true, "energy_eV": {"r2SCAN": 0.01}, "band_offset_shift_eV": {"r2SCAN": null}}, {"relaxed_in": "r2SCAN", "place": "the second atomic layer of Si₀.₇₅Ge₀.₂₅", "sort": "in place of Ge", "height_over_the_boundary_A": 2.9, "neighbours": "3 Si at 2.52 to 2.54 Å and 1 Ge at 2.55 Å", "replaces_atom": 125, "counts_as_the_interface": true, "energy_eV": {"r2SCAN": 0.03}, "band_offset_shift_eV": {"r2SCAN": null}}, {"relaxed_in": "r2SCAN", "place": "the interior of Si₀.₇₅Ge₀.₂₅", "sort": "in place of Ge", "height_over_the_boundary_A": 12.6, "neighbours": "3 Si at 2.51 to 2.53 Å and 1 Ge at 2.55 Å", "replaces_atom": 167, "counts_as_the_interface": false, "energy_eV": {"r2SCAN": 0.03}}, {"relaxed_in": "r2SCAN", "place": "the interior of Si₀.₇₅Ge₀.₂₅", "sort": "in place of Si", "height_over_the_boundary_A": 12.7, "neighbours": "3 Si at 2.52 to 2.53 Å and 1 Ge at 2.57 Å", "replaces_atom": 163, "counts_as_the_interface": false, "energy_eV": {"r2SCAN": -0.02, "HSE06": -0.02}}], "change_in_an_electrons_potential_energy": {"about": "In r²SCAN, with the dopant on that lowest site: the median over the other atoms in slices of 4 Å, against the deep atoms of Si.", "height_over_the_boundary_A": [-25, -21, -17, -13, -10, -6, -2, 2, 6, 10, 14, 18, 21, 25], "eV": [-0.04, -0.03, -0.01, 0.0, 0.02, 0.04, 0.06, 0.08, 0.07, 0.01, -0.03, -0.04, -0.05, -0.04]}, "why_null": ["For r²SCAN's shift, HSE06's shift, the lower density's shift and a shift in sites: the doped cell has a partly filled band or bent bands, so that the shift depends on where it's read."], "structures": {"about": "Cartesian positions in Å, both relaxed in r²SCAN. The doped one has the lowest site at the interface, and began from PET-MAD's relaxed structure. Atoms count from 1.", "cell": [[9.4299, 0.0, 0.0], [3.1433, 8.8906, 0.0], [0.0, 0.0, 54.2579]], "boundary_z": 26.69, "clean": ["Si -0.015 0.019 0.723", "Si 6.272 4.464 0.723", "Si 7.082 6.674 0.694", "Si 0.796 2.229 0.694", "Si 7.061 -0.008 0.693", "Si 3.918 4.437 0.693", "Si 3.150 2.212 0.707", "Si 9.436 6.657 0.707", "Si 3.925 7.783 2.631", "Si 7.069 3.338 2.630", "Si 6.284 7.782 2.619", "Si 9.428 3.337 2.619", "Si 6.284 1.113 2.619", "Si 3.141 5.558 2.619", "Si 3.930 1.110 2.634", "Si 10.217 5.555 2.634", "Si 3.139 2.227 4.552", "Si 9.427 6.672 4.551", "Si 7.069 6.668 4.545", "Si 0.782 2.223 4.546", "Si 7.073 0.002 4.546", "Si 3.929 4.448 4.546", "Si 0.000 0.000 4.557", "Si 6.286 4.445 4.557", "Si 3.926 1.113 6.475", "Si 10.213 5.559 6.475", "Si 6.285 7.780 6.472", "Si 9.428 3.336 6.473", "Si 3.928 7.780 6.479", "Si 7.071 3.335 6.480", "Si 6.285 1.113 6.472", "Si 3.141 5.558 6.472", "Si -0.002 0.001 8.402", "Si 6.284 4.447 8.402", "Si 7.071 6.669 8.398", "Si 0.784 2.224 8.399", "Si 7.070 0.001 8.398", "Si 3.926 4.446 8.398", "Si 3.141 2.224 8.400", "Si 9.428 6.669 8.401", "Si 3.927 7.781 10.326", "Si 7.070 3.336 10.326", "Si 6.285 7.781 10.324", "Si 9.428 3.336 10.324", "Si 6.285 1.113 10.324", "Si 3.142 5.558 10.324", "Si 3.928 1.112 10.325", "Si 10.214 5.558 10.325", "Si 3.141 2.223 12.250", "Si 9.428 6.669 12.249", "Si 7.070 6.669 12.249", "Si 0.784 2.224 12.249", "Si 7.070 0.001 12.249", "Si 3.927 4.446 12.249", "Si -0.002 0.001 12.250", "Si 6.284 4.446 12.251", "Si 3.927 1.113 14.175", "Si 10.214 5.558 14.175", "Si 6.285 7.781 14.175", "Si 9.428 3.335 14.175", "Si 3.928 7.780 14.174", "Si 7.071 3.335 14.174", "Si 6.285 1.112 14.175", "Si 3.142 5.558 14.175", "Si -0.001 0.001 16.098", "Si 6.285 4.446 16.099", "Si 7.071 6.669 16.100", "Si 0.784 2.223 16.100", "Si 7.071 0.001 16.101", "Si 3.927 4.447 16.100", "Si 3.142 2.224 16.099", "Si 9.428 6.669 16.100", "Si 3.928 7.780 18.023", "Si 7.071 3.335 18.023", "Si 6.285 7.780 18.025", "Si 9.429 3.335 18.026", "Si 6.285 1.112 18.026", "Si 3.142 5.557 18.027", "Si 3.927 1.113 18.024", "Si 10.214 5.557 18.024", "Si 3.142 2.222 19.949", "Si 9.429 6.668 19.949", "Si 7.071 6.670 19.952", "Si 0.785 2.224 19.952", "Si 7.071 0.000 19.952", "Si 3.929 4.445 19.952", "Si -0.001 0.002 19.945", "Si 6.285 4.447 19.945", "Si 3.930 1.110 21.873", "Si 10.217 5.555 21.873", "Si 6.284 7.779 21.879", "Si 9.427 3.334 21.879", "Si 3.926 7.782 21.868", "Si 7.070 3.336 21.867", "Si 6.287 1.113 21.878", "Si 3.144 5.558 21.877", "Si 0.000 -0.002 23.793", "Si 6.287 4.443 23.793", "Si 7.073 6.667 23.804", "Si 0.787 2.222 23.804", "Si 7.071 0.000 23.804", "Si 3.929 4.446 23.805", "Si 3.141 2.227 23.791", "Si 9.427 6.672 23.791", "Si 3.941 7.763 25.700", "Si 7.084 3.317 25.700", "Si 6.295 7.789 25.729", "Si 9.438 3.343 25.729", "Si 6.274 1.107 25.730", "Si 3.131 5.552 25.730", "Si 3.920 1.123 25.716", "Si 10.207 5.568 25.717", "Si 3.149 2.214 27.658", "Si 9.435 6.659 27.658", "Si 7.085 6.703 27.667", "Si 0.799 2.258 27.667", "Si 7.035 -0.001 27.667", "Si 3.892 4.444 27.667", "Ge -0.014 0.020 27.631", "Ge 6.273 4.465 27.631", "Si 3.937 1.100 29.586", "Si 10.224 5.545 29.586", "Si 6.313 7.774 29.617", "Si 9.456 3.328 29.617", "Ge 3.931 7.776 29.623", "Ge 7.075 3.331 29.623", "Si 6.283 1.084 29.617", "Si 3.139 5.530 29.617", "Si -0.003 0.005 31.581", "Si 6.283 4.451 31.580", "Si 7.046 6.670 31.565", "Si 0.760 2.225 31.566", "Si 7.080 0.026 31.566", "Si 3.936 4.472 31.566", "Ge 3.138 2.232 31.533", "Ge 9.424 6.676 31.532", "Si 3.937 7.769 33.492", "Si 7.080 3.324 33.492", "Si 6.283 7.753 33.515", "Si 9.427 3.308 33.515", "Si 6.313 1.106 33.515", "Si 3.169 5.551 33.515", "Ge 3.934 1.104 33.529", "Ge 10.220 5.550 33.529", "Si 3.139 2.230 35.480", "Si 9.425 6.675 35.481", "Si 7.078 6.693 35.465", "Si 0.792 2.247 35.465", "Si 7.047 0.003 35.465", "Si 3.904 4.448 35.465", "Ge -0.004 0.006 35.440", "Ge 6.283 4.451 35.440", "Si 3.936 1.102 37.393", "Si 10.223 5.547 37.392", "Si 6.312 7.774 37.415", "Si 9.456 3.329 37.414", "Ge 3.933 7.771 37.436", "Ge 7.078 3.326 37.435", "Si 6.283 1.085 37.415", "Si 3.140 5.530 37.415", "Si -0.006 0.008 39.385", "Si 6.281 4.453 39.384", "Si 7.047 6.672 39.365", "Si 0.760 2.227 39.365", "Si 7.077 0.024 39.365", "Si 3.934 4.470 39.365", "Ge 3.139 2.228 39.342", "Ge 9.425 6.673 39.341", "Si 3.935 7.770 41.296", "Si 7.079 3.325 41.295", "Si 6.282 7.753 41.316", "Si 9.426 3.308 41.316", "Si 6.312 1.106 41.315", "Si 3.169 5.552 41.315", "Ge 3.934 1.104 41.338", "Ge 10.220 5.550 41.338", "Si 3.136 2.231 43.287", "Si 9.423 6.676 43.287", "Si 7.076 6.692 43.266", "Si 0.789 2.247 43.266", "Si 7.046 0.004 43.266", "Si 3.903 4.450 43.265", "Ge -0.005 0.005 43.245", "Ge 6.281 4.450 43.244", "Si 3.934 1.103 45.199", "Si 10.221 5.549 45.199", "Si 6.313 7.775 45.215", "Si 9.456 3.330 45.215", "Ge 3.934 7.772 45.240", "Ge 7.077 3.327 45.240", "Si 6.281 1.086 45.216", "Si 3.138 5.531 45.215", "Si -0.008 0.010 47.188", "Si 6.279 4.455 47.188", "Si 7.047 6.672 47.166", "Si 0.760 2.227 47.166", "Si 7.076 0.025 47.165", "Si 3.932 4.470 47.165", "Ge 3.139 2.228 47.151", "Ge 9.426 6.673 47.151", "Si 3.932 7.773 49.100", "Si 7.076 3.328 49.100", "Si 6.279 7.753 49.114", "Si 9.423 3.308 49.114", "Si 6.313 1.108 49.114", "Si 3.170 5.553 49.114", "Ge 3.935 1.102 49.148", "Ge 10.222 5.549 49.149", "Si 3.134 2.234 51.095", "Si 9.420 6.680 51.095", "Si 7.074 6.695 51.063", "Si 0.788 2.250 51.063", "Si 7.045 0.005 51.064", "Si 3.902 4.451 51.064", "Ge -0.003 0.003 51.057", "Ge 6.283 4.449 51.057", "Si 3.921 1.121 53.023", "Si 10.208 5.566 53.023", "Si 6.323 7.781 53.014", "Si 9.467 3.336 53.014", "Ge 3.941 7.761 53.052", "Ge 7.085 3.316 53.051", "Si 6.271 1.078 53.013", "Si 3.128 5.523 53.013"], "doped": ["Si -0.009 0.023 0.702", "Si 6.277 4.468 0.702", "Si 7.087 6.678 0.673", "Si 0.801 2.233 0.673", "Si 7.067 -0.004 0.673", "Si 3.924 4.441 0.673", "Si 3.154 2.218 0.687", "Si 9.440 6.663 0.687", "Si 3.931 7.787 2.607", "Si 7.074 3.342 2.607", "Si 6.289 7.787 2.596", "Si 9.432 3.341 2.596", "Si 6.288 1.118 2.596", "Si 3.145 5.564 2.596", "Si 3.935 1.113 2.609", "Si 10.221 5.559 2.609", "Si 3.144 2.231 4.524", "Si 9.431 6.677 4.524", "Si 7.074 6.672 4.519", "Si 0.787 2.227 4.519", "Si 7.077 0.007 4.519", "Si 3.933 4.452 4.519", "Si 0.003 0.005 4.530", "Si 6.290 4.450 4.530", "Si 3.931 1.117 6.444", "Si 10.218 5.563 6.445", "Si 6.289 7.786 6.443", "Si 9.432 3.341 6.443", "Si 3.932 7.784 6.450", "Si 7.076 3.339 6.450", "Si 6.289 1.118 6.443", "Si 3.145 5.563 6.443", "Si 0.002 0.007 8.369", "Si 6.288 4.452 8.369", "Si 7.075 6.674 8.366", "Si 0.789 2.228 8.366", "Si 7.075 0.005 8.366", "Si 3.931 4.451 8.366", "Si 3.145 2.229 8.367", "Si 9.432 6.674 8.368", "Si 3.932 7.785 10.290", "Si 7.075 3.339 10.290", "Si 6.289 7.786 10.288", "Si 9.432 3.341 10.288", "Si 6.288 1.118 10.288", "Si 3.145 5.563 10.288", "Si 3.932 1.117 10.288", "Si 10.218 5.562 10.290", "Si 3.145 2.229 12.208", "Si 9.432 6.674 12.212", "Si 7.075 6.673 12.211", "Si 0.788 2.228 12.211", "Si 7.075 0.005 12.211", "Si 3.931 4.451 12.211", "Si 0.002 0.006 12.211", "Si 6.288 4.452 12.211", "Si 3.932 1.116 14.129", "Si 10.218 5.562 14.134", "Si 6.288 7.785 14.134", "Si 9.431 3.341 14.133", "Si 3.932 7.785 14.133", "Si 7.075 3.339 14.133", "Si 6.288 1.117 14.134", "Si 3.145 5.563 14.133", "Si 0.002 0.007 16.054", "Si 6.288 4.451 16.054", "Si 7.075 6.673 16.057", "Si 0.788 2.228 16.055", "Si 7.075 0.005 16.057", "Si 3.931 4.451 16.055", "Si 3.145 2.229 16.048", "Si 9.431 6.674 16.056", "Si 3.932 7.784 17.975", "Si 7.074 3.338 17.975", "Si 6.288 7.785 17.980", "Si 9.431 3.341 17.978", "Si 6.288 1.117 17.979", "Si 3.144 5.563 17.978", "Si 3.932 1.116 17.966", "Si 10.217 5.562 17.979", "Si 3.144 2.229 19.883", "Si 9.430 6.675 19.902", "Si 7.074 6.672 19.904", "Si 0.787 2.228 19.901", "Si 7.076 0.005 19.904", "Si 3.931 4.451 19.901", "Si 0.002 0.006 19.895", "Si 6.287 4.450 19.895", "Si 3.933 1.113 21.795", "Si 10.219 5.559 21.821", "Si 6.288 7.783 21.830", "Si 9.429 3.341 21.825", "Si 3.931 7.787 21.817", "Si 7.071 3.340 21.817", "Si 6.290 1.116 21.830", "Si 3.144 5.565 21.825", "Si 0.004 0.016 23.736", "Si 6.276 4.451 23.736", "Si 7.081 6.670 23.757", "Si 0.791 2.235 23.749", "Si 7.075 -0.003 23.756", "Si 3.922 4.449 23.749", "Si 3.146 2.226 23.702", "Si 9.433 6.671 23.742", "Si 3.966 7.778 25.627", "Si 7.068 3.303 25.627", "Si 6.312 7.788 25.686", "Si 9.410 3.354 25.666", "Si 6.276 1.095 25.686", "Si 3.137 5.587 25.666", "Si 3.919 1.132 25.623", "Si 10.211 5.571 25.672", "Si 3.100 2.290 27.477", "Si 9.445 6.654 27.624", "Si 7.087 6.656 27.619", "Si 0.772 2.281 27.598", "Si 7.085 -0.013 27.619", "Si 3.885 4.482 27.598", "Ge 0.036 0.009 27.575", "Ge 6.272 4.419 27.575", "In 3.934 1.111 29.539", "Si 10.226 5.548 29.561", "Si 6.291 7.591 29.601", "Si 9.485 3.328 29.594", "Ge 3.926 7.763 29.601", "Ge 7.095 3.336 29.601", "Si 6.469 1.049 29.601", "Si 3.137 5.507 29.594", "Si 0.047 -0.006 31.592", "Si 6.283 4.403 31.592", "Si 7.049 6.617 31.575", "Si 0.740 2.244 31.584", "Si 7.134 0.010 31.575", "Si 3.930 4.500 31.584", "Ge 3.102 2.288 31.640", "Ge 9.433 6.669 31.519", "Si 3.965 7.780 33.517", "Si 7.066 3.305 33.517", "Si 6.304 7.748 33.516", "Si 9.404 3.314 33.529", "Si 6.316 1.089 33.516", "Si 3.177 5.579 33.528", "Ge 3.934 1.111 33.566", "Ge 10.227 5.548 33.524", "Si 3.146 2.226 35.516", "Si 9.434 6.669 35.482", "Si 7.090 6.690 35.468", "Si 0.798 2.256 35.471", "Si 7.052 -0.005 35.468", "Si 3.900 4.450 35.471", "Ge 0.001 0.020 35.450", "Ge 6.274 4.456 35.450", "Si 3.940 1.103 37.419", "Si 10.227 5.548 37.398", "Si 6.319 7.775 37.416", "Si 9.459 3.333 37.420", "Ge 3.940 7.774 37.437", "Ge 7.081 3.326 37.437", "Si 6.287 1.085 37.416", "Si 3.142 5.534 37.420", "Si 0.000 0.009 39.386", "Si 6.285 4.454 39.386", "Si 7.051 6.672 39.365", "Si 0.764 2.227 39.368", "Si 7.084 0.027 39.366", "Si 3.939 4.472 39.368", "Ge 3.142 2.233 39.359", "Ge 9.428 6.679 39.342", "Si 3.940 7.773 41.296", "Si 7.083 3.327 41.296", "Si 6.286 7.756 41.314", "Si 9.429 3.311 41.315", "Si 6.317 1.109 41.314", "Si 3.173 5.556 41.315", "Ge 3.940 1.105 41.346", "Ge 10.225 5.551 41.335", "Si 3.141 2.234 43.290", "Si 9.428 6.679 43.282", "Si 7.082 6.695 43.262", "Si 0.795 2.251 43.263", "Si 7.052 0.006 43.262", "Si 3.907 4.452 43.263", "Ge -0.001 0.011 43.242", "Ge 6.285 4.455 43.242", "Si 3.939 1.106 45.198", "Si 10.225 5.552 45.193", "Si 6.316 7.779 45.210", "Si 9.459 3.334 45.210", "Ge 3.939 7.774 45.234", "Ge 7.082 3.329 45.234", "Si 6.285 1.089 45.210", "Si 3.142 5.535 45.210", "Si -0.003 0.013 47.179", "Si 6.283 4.458 47.179", "Si 7.051 6.675 47.157", "Si 0.764 2.231 47.157", "Si 7.081 0.029 47.157", "Si 3.937 4.474 47.157", "Ge 3.142 2.234 47.145", "Ge 9.429 6.679 47.142", "Si 3.937 7.778 49.089", "Si 7.080 3.333 49.089", "Si 6.283 7.757 49.103", "Si 9.426 3.312 49.103", "Si 6.317 1.114 49.103", "Si 3.174 5.559 49.103", "Ge 3.940 1.106 49.137", "Ge 10.226 5.551 49.136", "Si 3.139 2.239 51.081", "Si 9.425 6.684 51.080", "Si 7.080 6.699 51.049", "Si 0.794 2.254 51.049", "Si 7.049 0.009 51.049", "Si 3.906 4.455 51.049", "Ge 0.000 0.009 51.043", "Ge 6.287 4.454 51.043", "Si 3.926 1.125 53.006", "Si 10.213 5.571 53.006", "Si 6.327 7.786 52.996", "Si 9.470 3.341 52.996", "Ge 3.947 7.764 53.033", "Ge 7.090 3.319 53.033", "Si 6.275 1.082 52.996", "Si 3.132 5.528 52.996"]}, "run_times": ["r²SCAN relaxation in our DFT code, 29 runs (224 atoms): 134 to 613 s each on 16 vCPUs (AMD EPYC).", "search of the dopant's sites with the learned potential PET-MAD (224 atoms): 705 s on 16 vCPUs (AMD EPYC).", "r²SCAN single point in our DFT code, 12 runs (2 to 224 atoms): 4 to 135 s each on 16 vCPUs (AMD EPYC).", "run in our DFT code that needed a larger machine, 10 runs (224 atoms): 237 to 331 s each on 16 vCPUs (AMD EPYC).", "r²SCAN single point in our DFT code, 25 runs (224 to 448 atoms): 154 to 694 s each on 32 vCPUs (AMD EPYC).", "HSE06 single point in our DFT code, 5 runs (224 atoms): 243 to 514 s each on 60 vCPUs (AMD EPYC, Intel Xeon).", "HSE06 single point in our DFT code, 5 runs (224 atoms): 109 to 154 s each on 32 vCPUs (AMD EPYC).", "r²SCAN relaxation in our DFT code, 4 runs (448 atoms): 118 to 288 s each on 32 vCPUs (AMD EPYC).", "r²SCAN band edges of a bulk crystal in our DFT code, 4 runs (2 to 8 atoms): 4 to 16 s each on 16 vCPUs (AMD EPYC).", "HSE06 band edges of a bulk crystal in our DFT code, 2 runs (2 to 8 atoms): 6 to 18 s each on 16 vCPUs (AMD EPYC)."]}